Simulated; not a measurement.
{"formula": "MnGeOS", "space_group": "Pbca", "property": "magnetic ground state among collinear orders", "method": {"name": "r²SCAN", "program": "dft", "known_error": "On insulators without a U in our tests, it told rightly whether a magnet has a net moment or is an antiferromagnet in 124 of 135, missed measured ordered moments by 0.4 μB on average, and gave an order to 9 of 22 that really have none. Its competing phases and elements may have used any of our builds. Put on one zero, their energies agreed within 0.13 meV per atom in nine of ten, but about one magnetic run in fifty ended in another state."}, "notes": ["The moments are spins alone, and a site's is that within a sphere whose radius is about 0.4 of its atom's shortest bond."], "caution": "Some of these results are doubtful; see the notes after them.", "structure": {"cell": {"a": 6.085, "b": 8.047, "c": 11.095}, "sites": [["Mn", "8c", 0.0936, 0.2121, 0.0738], ["Ge", "8c", 0.2038, 0.4916, 0.7492], ["O", "8c", 0.0454, 0.1316, 0.7286], ["S", "8c", 0.2471, 0.5713, 0.4548]], "relaxed_in": "r²SCAN", "starting_structure": "a calculated one from the Open Quantum Materials Database"}, "values": {"magnetic_order": "antiferromagnetic", "kind_of_order_is_decided_in_this_method": true, "net_moment_μB_per_formula_unit": 0.0, "site_moments_μB": {"Mn": [3.95, -3.95], "O": [0.03, -0.03], "S": [0.04, -0.04]}, "list_of_orders": [{"order": "the ground state's order (spins opposed in all of the Mn–Mn pairs at 3.57 Å, none at 3.95 Å and none at 4.95 Å)", "energy_meV_per_magnetic_atom": -102}, {"order": "spins opposed in all of the Mn–Mn pairs at 3.57 Å, none at 3.95 Å and all at 4.95 Å", "energy_meV_per_magnetic_atom": -99}, {"order": "spins opposed in all of the Mn–Mn pairs at 3.57 Å, half at 3.95 Å and half at 4.95 Å", "energy_meV_per_magnetic_atom": -91}, {"order": "spins opposed in all of the Mn–Mn pairs at 3.57 Å, all at 3.95 Å and none at 4.95 Å", "energy_meV_per_magnetic_atom": -85}, {"order": "parallel spins", "energy_meV_per_magnetic_atom": 0}]}, "ground_state": {"method": "r²SCAN", "program": "dft", "energy_above_hull_meV_per_atom": 246}, "notes_on_the_results": {"notes": ["By their coarse meshes of k-points, the list's energies can be several meV off.", "Another structure of this formula, one from OQMD in space group Pca2_1, lies 87 meV per atom below the crystal.", "Spins are opposed in all of the Mn–Mn pairs at 3.51 Å and in none at 3.95 Å.", "This is the lowest state found from 33 collinear starts. The list's distances and energies, per Mn, are from rougher runs with fewer k-points, on the structure relaxed from parallel spins. With the two compared states relaxed and with the full k-points, this state lies 113 meV per Mn below parallel spins. The list leaves out further states, from −82 up.", "Without a U, the gap in r²SCAN of a compound with moments on an open d shell can be several times too narrow."]}}